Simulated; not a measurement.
{"formula": "TmPO4", "space_group": "I4_1/amd", "property": "relaxed structure and ground state", "method": {"name": "r²SCAN+D3", "program": "our DFT code", "in_general": "The crystal is relaxed with density functional theory in our DFT code, a plane-wave PAW code, using r²SCAN+D3, with spin. That is r²SCAN, a meta-GGA functional, with the D3(BJ) correction for dispersion forces. DFT starts from a learned potential's guess (PET-MAD or PET-OMat) where that lies near the starting structure, and from the starting structure too where the guess goes far. A few collinear magnetic orders are tried wherever a moment survives, and the relaxation keeps the starting symmetry unless such an order lowers it. All this is at 0 K, for perfectly ordered crystals, without zero-point energy, spin–orbit coupling or a Hubbard U. D3 adds an attraction between pairs of atoms, whose strength goes by their elements and their numbers of neighbours. It is used with Becke–Johnson damping and without its three-body term. D4 has one, but its pair terms differ too, since they depend on charges and have other fitted numbers. In the binding between layers, chains or molecules, that difference outweighed the triples in about half of 38 crystals that we compared. For some elements the pairs' strength can change abruptly with the number of neighbours, which put steps of up to 75 meV per atom in the energies of their measured crystals as we scaled the cells. Such steps turned up with Cr, Mn, Fe, Co, Ni, Ge, Mo, Tc, Ru, Pd, In, Sn, W, Re, Tl and Pb, though seldom with some of them.", "caveats": ["Holding 4f in the core leaves false steps in formation energy. Beyond La's own error against measurement, our sesquioxides in plain r²SCAN are bound too weakly by 0.4 eV for each Pr, 0.25 for Nd and 0.1 for Sm, and too strongly by up to 0.1 for Tb to Er and 0.2 for Tm.", "The steps are smaller in alloys. The energy above competing phases mostly cancels these steps. A frozen 4f shell overstates the lanthanides' contraction. In our r²SCAN tests against measured cells, insulators' volumes were typically 2% too large with Pr or Nd and 1 to 2% too small with Dy to Tm, against 0.5% too large with Y, La or Lu.", "Our PAW files hold the 4f electrons of Tm in the core, as those of a trivalent ion, so its 4f moments and levels are left out unless a method treats that shell by name."]}, "notes": ["Tm is calculated as trivalent, with its 4f electrons held in the core, so their moment and levels are left out. Its PAW file is pslibrary's, regenerated by Quantum ESPRESSO 7.5's atomic code with an added f projector that was set by agreement with VASP.", "Holding 4f in the core leaves false steps in formation energy. Beyond La's own error against measurement, our sesquioxides in plain r²SCAN are bound too weakly by 0.4 eV for each Pr, 0.25 for Nd and 0.1 for Sm, and too strongly by up to 0.1 for Tb to Er and 0.2 for Tm. Gd's and Lu's, with 4f in the valence, are 0.15 and 0.2 too weak on that scale. The steps are smaller in alloys. The energy above competing phases mostly cancels these steps. A frozen 4f shell overstates the lanthanides' contraction. In our r²SCAN tests against measured cells, insulators' volumes were typically 2% too large with Pr or Nd and 1 to 2% too small with Dy to Tm, against 0.5% too large with Y, La or Lu."], "structure": {"origin_choice": 2, "cell": {"a": 6.78, "c": 5.938}, "sites": [["Tm", "4a", 0, 0.75, 0.125], ["P", "4b", 0, 0.25, 0.375], ["O", "16h", 0, 0.0731, 0.2129]], "relaxed_in": "r²SCAN+D3", "starting_structure": "a measured one from the Crystallography Open Database", "before_relaxation": {"space_group": "I4_1/amd", "origin_choice": 2, "cell": {"a": 6.829, "c": 5.98}, "sites": [["Tm", "4a", 0, 0.75, 0.125], ["P", "4b", 0, 0.25, 0.375], ["O", "16h", 0, 0.072, 0.213]]}}, "values": {"volume_Å3_per_atom": 11.37, "density_g_per_cm3": 6.42, "formation_energy_eV_per_atom": -3.384, "band_gap_eV": 7.05, "least_direct_gap_eV": 7.05, "magnetic_order_without_4f_moments": "none"}, "measured": ["Measured at an unlisted temperature: a = 6.829 Å and c = 5.980 Å (Ni et al., American Mineralogist 80, 21, 1995; COD 9001659). The relaxed volume is 2.1% smaller. In the measured cell, the relaxed fractional coordinates put every atom within 0.01 Å of its measured place."], "notes_on_the_results": {"notes": ["Relaxed TmPO₄: space group I4_1/amd, 12 atoms in the primitive cell, 11.37 Å³ per atom, 6.42 g/cm³", "Neighbours: Tm has 8 O (4 at 2.25 and 4 at 2.34 Å) [distorted TmO₈ triangular dodecahedron]. P has 4 O at 1.54 Å. O has 1 P at 1.54 Å and 2 Tm at 2.25 and 2.34 Å. The shortest Tm–Tm distance is 3.70 Å.", "Formation energy: −3.384 eV per atom, from hcp Tm (space group P6_3/mmc, with weak ferromagnetic 5d moments in r²SCAN+D3), black P (space group Cmce; measured enthalpies start from red P or else from white P, which lies higher) and O₂ molecules.", "Magnetism: no moments survive from a start with parallel spins. Tm's 4f moment is left out, since its 4f electrons are held in the core.", "Band gap (r²SCAN+D3): 7.05 eV, direct, at Γ."]}, "run_times": {"this_calculation": ["Our DFT code, r²SCAN+D3 single point, 2 runs (12 atoms): 7 s (4×4×4 k-mesh, spin-polarised) and 7 s (256 k-points) on 4 vCPUs (AMD EPYC).", "Our DFT code, r²SCAN+D3 relaxation (12 atoms, 4×4×4 k-mesh, 6 steps): 7 s on 4 vCPUs (AMD EPYC).", "Our DFT code, r²SCAN+D3 single point with band energies, 2 runs (12 atoms, 4×4×4 k-mesh): 4 s (bands at 3 k-points) and 6 s (bands at 50 k-points) on 4 vCPUs (AMD EPYC).", "s-dftd3, D3 dispersion energies at several volumes (12 atoms): 1 s on 4 vCPUs (Intel Xeon).", "Together these used 2.1 vCPU-minutes."]}}